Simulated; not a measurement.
{"material": "HfSn on Si(001)", "family": "metallic compounds on silicon and germanium", "design": {"semiconductor": "Si", "face": "(001)", "contact": "HfSn"}, "name": "HfSn on Si(001)", "semiconductor": "Si", "semiconductor_face": "(001)", "contact": "HfSn", "contact_structure": "relaxed from COD 2310242", "contact_space_group": "P2_13", "spin": "none, so any magnetic order is left out", "terminating_element": null, "segregated_element": null, "method": "Periodic cells of alternating semiconductor and contact, each with two interfaces and its own orientation of the contact, which takes the strain. The learned potential PET-MAD chose each cell's endings and arrangement. Our DFT code then relaxed all but the semiconductor's middle in r²SCAN (PAW, 480 eV). A barrier joins r²SCAN's Fermi level to the bulk's HSE06 band edges through the electrostatic potential in that middle, with spin–orbit coupling in the valence edge. It and the interface energy are means of the cell's two interfaces. The interface energy is against the bulk semiconductor and the strained contact, whose strain energy is the learned potential's, at the chemical potentials given, which are in the middle of any range that is left free, and against the pure element for any added atoms. That with no reservoir has each cell at the potentials that favour it least, of those that the two crystals allow. A relaxation has settled once its forces are under 0.12 eV/Å and the next step promises under 0.03 eV, or once they are under 0.35 eV/Å and two steps have gained under 0.03 eV.", "check_against_measurements": {"summary": "This method failed its comparison with measurements on such contacts. Against published barriers of 12 compound contacts on Si and Ge, half of them sputtered nitrides and most with one reading, it was 0.30 eV off (root mean square). The difference between two contacts was 0.36 eV off, which is worse than the 0.26 eV of predicting none, and had the right sign in only 7 of 18 pairs that differ by 0.2 eV or more. Three of the nitrides, including the worst miss, had an amorphous layer at the interface, which the calculation lacks, but it fails without them too. SiGe and interface energies are unchecked. So these values are this method's, and aren't known to be a real contact's.", "properties": {}}, "notes": ["every interface is clean and at 0 K; the search lets the outer 3 to 4 Å of each crystal mix, which for a reactive metal can take up most or all of the contact, as that may be only 11 Å thick", "the search is short and can miss the lowest arrangement, and the barriers have no image lowering or band bending", "the k-mesh is shifted to leave out the zone's centre, so states at a band's very edge aren't sampled; a negative barrier means that the Fermi level lies in the band, and its size is rough", "VASP supplied the band edges' small steps from the k-mesh to the true extrema, and the spin–orbit shift"], "caution": "Some of these results are doubtful; see the notes after them.", "electron_barrier_eV": 0.34, "hole_barrier_eV": 0.78, "hse06_band_gap_eV": 1.12, "interface_energy_J_per_m2": 0.5, "interface_energy_with_no_reservoir_J_per_m2": 0.75, "values_are": "means over the cells", "cells_without_a_result": 0, "barrier_standard_error_eV": 0.08, "barrier_standard_error_is": "from the 0.14 eV by which such a contact's cells usually scatter", "chemical_potentials_against_the_elements_eV": {"Si": 0.0, "Hf": -0.36, "Sn": -0.36}, "cells": [{"contact_face": "(110)", "contact_strains_percent": [2.2, -3.6], "area_angstrom2": 88.8, "formula": "Hf35Si106Sn27", "electron_barrier_eV": 0.26, "hole_barrier_eV": 0.86, "interface_energy_J_per_m2": 0.49, "k_mesh": [4, 2, 1], "largest_force_eV_per_angstrom": 0.085, "relaxation_settled": true, "thickest_mixed_layer_angstrom": 3.3, "contact_atoms": 62, "contact_atoms_over_3.6_angstrom_from_the_semiconductors": 35, "structure_from_the_learned_potential": {"lattice_angstrom": [[7.693, 0.0, 0.0], [0.0, 11.539, 0.0], [1.605, -3.148, 38.975]], "species": ["Sn", "Sn", "Sn", "Hf", "Sn", "Hf", "Hf", "Hf", "Hf", "Hf", "Si", "Sn", "Hf", "Hf", "Si", "Si", "Si", "Si", "Si", "Si", "Si", "Si", "Si", "Hf", "Si", "Si", "Si", "Si", "Si", "Si", "Si", "Si", "Si", "Si", "Si", "Si", "Si", "Si", "Si", "Si", "Si", "Si", "Si", "Si", "Si", "Si", "Si", "Si", "Si", "Si", "Si", "Si", "Si", "Si", "Si", "Si", "Si", "Si", "Si", "Si", "Si", "Si", "Si", "Si", "Si", "Si", "Si", "Si", "Si", "Si", "Si", "Si", "Si", "Si", "Si", "Si", "Si", "Si", "Si", "Si", "Si", "Si", "Si", "Si", "Si", "Si", "Si", "Si", "Si", "Si", "Si", "Si", "Si", "Si", "Si", "Si", "Si", "Si", "Si", "Si", "Si", "Si", "Si", "Si", "Si", "Si", "Si", "Si", "Si", "Si", "Si", "Si", "Si", "Si", "Hf", "Hf", "Si", "Si", "Si", "Si", "Si", "Si", "Hf", "Sn", "Hf", "Sn", "Hf", "Hf", "Hf", "Hf", "Hf", "Sn", "Sn", "Hf", "Sn", "Sn", "Sn", "Sn", "Sn", "Sn", "Hf", "Hf", "Hf", "Hf", "Hf", "Hf", "Sn", "Sn", "Hf", "Hf", "Sn", "Sn", "Sn", "Sn", "Sn", "Sn", "Hf", "Hf", "Hf", "Hf", "Hf", "Hf", "Sn", "Sn", "Hf", "Hf", "Sn", "Sn"], "cartesian_positions_angstrom": [[0.03, 3.917, -16.076], [0.074, 9.607, -15.999], [3.203, 2.793, -15.59], [0.735, 1.106, -15.385], [3.12, 8.615, -15.299], [0.919, 6.797, -15.209], [3.972, 5.632, -14.596], [3.592, 11.429, -14.365], [5.813, 8.297, -14.051], [5.681, 2.939, -13.934], [6.62, 5.539, -13.973], [6.302, 11.361, -13.563], [1.374, 3.598, -13.435], [1.01, 9.73, -13.082], [1.651, 0.919, -12.894], [2.05, 6.114, -12.823], [3.637, 9.466, -12.319], [7.598, 7.373, -12.334], [4.147, 7.1, -12.283], [3.71, 1.874, -12.249], [3.872, 4.25, -12.243], [7.112, 3.784, -11.67], [0.042, 0.115, -11.357], [2.023, 7.807, -10.708], [7.577, 5.762, -10.444], [3.982, 5.686, -10.325], [0.13, 9.641, -10.207], [7.556, 2.051, -10.133], [3.915, 10.253, -10.093], [3.795, 1.172, -10.039], [1.914, 5.713, -9.016], [1.865, 1.879, -8.862], [5.849, 9.651, -8.883], [5.809, 5.785, -8.876], [5.681, 1.848, -8.771], [1.997, 9.744, -8.738], [1.947, 7.674, -7.549], [1.938, 3.84, -7.541], [5.762, 7.712, -7.535], [5.741, 3.845, -7.512], [5.822, 11.499, -7.417], [1.888, 0.069, -7.359], [3.869, -0.002, -6.096], [3.842, 3.864, -6.132], [3.859, 7.688, -6.146], [-0.01, -0.004, -6.042], [-0.006, 3.845, -6.157], [-0.001, 7.693, -6.164], [3.846, 1.923, -4.76], [3.846, 5.77, -4.76], [3.846, 9.616, -4.76], [0.0, 1.923, -4.76], [0.0, 5.77, -4.76], [0.0, 9.616, -4.76], [5.77, 9.616, -3.4], [5.77, 1.923, -3.4], [5.77, 5.77, -3.4], [1.923, 9.616, -3.4], [1.923, 1.923, -3.4], [1.923, 5.77, -3.4], [5.77, 11.539, -2.04], [5.77, 3.846, -2.04], [5.77, 7.693, -2.04], [1.923, 11.539, -2.04], [1.923, 3.846, -2.04], [1.923, 7.693, -2.04], [0.0, 7.693, -0.68], [0.0, 0.0, -0.68], [0.0, 3.846, -0.68], [3.846, 7.693, -0.68], [3.846, 0.0, -0.68], [3.846, 3.846, -0.68], [0.0, 9.616, 0.68], [0.0, 1.923, 0.68], [0.0, 5.77, 0.68], [3.846, 9.616, 0.68], [3.846, 1.923, 0.68], [3.846, 5.77, 0.68], [1.923, 5.77, 2.04], [1.923, 9.616, 2.04], [1.923, 1.923, 2.04], [5.77, 5.77, 2.04], [5.77, 9.616, 2.04], [5.77, 1.923, 2.04], [1.923, 7.693, 3.4], [1.923, 11.539, 3.4], [1.923, 3.846, 3.4], [5.77, 7.693, 3.4], [5.77, 11.539, 3.4], [5.77, 3.846, 3.4], [3.846, 3.846, 4.76], [3.846, 7.693, 4.76], [3.846, 0.0, 4.76], [0.0, 3.846, 4.76], [0.0, 7.693, 4.76], [0.0, 0.0, 4.76], [3.91, 5.804, 6.148], [3.795, 9.594, 6.112], [3.819, 1.916, 6.08], [7.73, 5.777, 6.169], [7.68, 9.593, 6.139], [7.645, 1.929, 6.072], [1.879, 1.953, 7.375], [5.728, 1.907, 7.436], [5.727, 9.439, 7.452], [1.998, 5.943, 7.502], [5.816, 5.737, 7.584], [1.887, 9.525, 7.544], [2.194, 3.919, 8.619], [5.625, 11.418, 8.642], [1.738, 0.058, 8.758], [5.76, 3.742, 8.932], [5.789, 7.636, 9.036], [1.735, 7.676, 9.168], [3.668, 9.824, 9.632], [7.402, 1.384, 9.846], [0.352, 3.933, 9.939], [3.705, 3.406, 10.359], [3.809, 7.194, 10.356], [3.08, 1.013, 10.507], [5.34, -0.006, 10.965], [6.007, 6.255, 11.14], [5.9, 8.881, 11.531], [0.795, 10.686, 11.352], [6.141, 3.669, 11.659], [0.975, 5.311, 12.073], [1.902, 8.115, 12.054], [1.488, 2.301, 12.239], [3.813, 5.439, 12.49], [3.451, 11.045, 12.732], [6.516, 0.779, 13.244], [4.237, 8.305, 13.83], [4.169, 2.507, 13.584], [6.632, 6.612, 13.701], [7.412, 9.467, 14.089], [7.377, 3.505, 14.368], [1.786, 6.612, 14.834], [1.55, 0.801, 14.77], [4.762, 5.434, 15.55], [4.781, 11.199, 15.462], [2.436, 3.735, 15.531], [2.342, 9.544, 15.6], [5.466, 8.248, 16.506], [5.333, 2.445, 16.411], [7.505, 5.356, 16.708], [7.402, 11.045, 16.675], [0.442, 8.304, 17.685], [0.364, 2.512, 17.558], [2.776, 6.564, 17.647], [2.72, 0.798, 17.527], [3.451, 3.614, 18.333], [3.448, 9.399, 18.337], [5.587, 6.5, 18.894], [5.508, 0.739, 18.813], [0.916, 5.431, 19.614], [0.873, 11.177, 19.5], [6.265, 3.676, 19.584], [6.231, 9.461, 19.604], [1.48, 8.245, 20.573], [1.566, 2.396, 20.409], [3.626, 5.339, 20.778], [3.55, 11.133, 20.693], [4.202, 8.33, 21.655], [4.236, 2.542, 21.617], [6.558, 6.643, 21.721], [6.635, 0.9, 21.55], [7.485, 3.746, 22.309], [7.228, 9.494, 22.442]]}, "structure_relaxed_in_r2scan": {"lattice_angstrom": [[7.693, 0.0, 0.0], [0.0, 11.539, 0.0], [1.594, -3.163, 39.027]], "species": ["Sn", "Sn", "Sn", "Hf", "Sn", "Hf", "Hf", "Hf", "Hf", "Hf", "Si", "Sn", "Hf", "Hf", "Si", "Si", "Si", "Si", "Si", "Si", "Si", "Si", "Si", "Hf", "Si", "Si", "Si", "Si", "Si", "Si", "Si", "Si", "Si", "Si", "Si", "Si", "Si", "Si", "Si", "Si", "Si", "Si", "Si", "Si", "Si", "Si", "Si", "Si", "Si", "Si", "Si", "Si", "Si", "Si", "Si", "Si", "Si", "Si", "Si", "Si", "Si", "Si", "Si", "Si", "Si", "Si", "Si", "Si", "Si", "Si", "Si", "Si", "Si", "Si", "Si", "Si", "Si", "Si", "Si", "Si", "Si", "Si", "Si", "Si", "Si", "Si", "Si", "Si", "Si", "Si", "Si", "Si", "Si", "Si", "Si", "Si", "Si", "Si", "Si", "Si", "Si", "Si", "Si", "Si", "Si", "Si", "Si", "Si", "Si", "Si", "Si", "Si", "Si", "Si", "Hf", "Hf", "Si", "Si", "Si", "Si", "Si", "Si", "Hf", "Sn", "Hf", "Sn", "Hf", "Hf", "Hf", "Hf", "Hf", "Sn", "Sn", "Hf", "Sn", "Sn", "Sn", "Sn", "Sn", "Sn", "Hf", "Hf", "Hf", "Hf", "Hf", "Hf", "Sn", "Sn", "Hf", "Hf", "Sn", "Sn", "Sn", "Sn", "Sn", "Sn", "Hf", "Hf", "Hf", "Hf", "Hf", "Hf", "Sn", "Sn", "Hf", "Hf", "Sn", "Sn"], "cartesian_positions_angstrom": [[0.066, 3.988, -16.045], [0.053, 9.63, -16.041], [3.222, 2.774, -15.6], [0.723, 1.168, -15.427], [3.12, 8.641, -15.276], [0.914, 6.846, -15.212], [3.955, 5.633, -14.604], [3.614, 11.478, -14.359], [5.839, 8.288, -14.059], [5.675, 2.946, -13.935], [6.607, 5.53, -14.056], [6.321, 11.339, -13.568], [1.428, 3.623, -13.427], [1.006, 9.717, -13.092], [1.611, 0.941, -12.927], [2.038, 6.149, -12.818], [3.63, 9.477, -12.332], [7.574, 7.401, -12.28], [4.173, 7.115, -12.285], [3.667, 1.893, -12.264], [3.916, 4.271, -12.244], [7.172, 3.78, -11.673], [0.065, 0.099, -11.355], [2.07, 7.827, -10.711], [7.607, 5.761, -10.443], [3.962, 5.672, -10.307], [0.128, 9.636, -10.215], [7.534, 2.037, -10.142], [3.901, 10.246, -10.096], [3.773, 1.172, -10.054], [1.936, 5.692, -8.994], [1.846, 1.87, -8.867], [5.839, 9.632, -8.89], [5.818, 5.781, -8.885], [5.665, 1.843, -8.782], [1.972, 9.743, -8.728], [1.945, 7.663, -7.556], [1.925, 3.816, -7.532], [5.756, 7.7, -7.532], [5.738, 3.843, -7.519], [5.81, 11.492, -7.43], [1.885, 0.071, -7.359], [3.866, -0.004, -6.099], [3.837, 3.863, -6.135], [3.852, 7.688, -6.146], [-0.021, -0.004, -6.046], [-0.018, 3.84, -6.155], [-0.003, 7.693, -6.169], [3.846, 1.923, -4.76], [3.846, 5.77, -4.76], [3.846, 9.616, -4.76], [0.0, 1.923, -4.76], [0.0, 5.77, -4.76], [0.0, 9.616, -4.76], [5.77, 9.616, -3.4], [5.77, 1.923, -3.4], [5.77, 5.77, -3.4], [1.923, 9.616, -3.4], [1.923, 1.923, -3.4], [1.923, 5.77, -3.4], [5.77, 11.539, -2.04], [5.77, 3.846, -2.04], [5.77, 7.693, -2.04], [1.923, 11.539, -2.04], [1.923, 3.846, -2.04], [1.923, 7.693, -2.04], [0.0, 7.693, -0.68], [0.0, 0.0, -0.68], [0.0, 3.846, -0.68], [3.846, 7.693, -0.68], [3.846, 0.0, -0.68], [3.846, 3.846, -0.68], [0.0, 9.616, 0.68], [0.0, 1.923, 0.68], [0.0, 5.77, 0.68], [3.846, 9.616, 0.68], [3.846, 1.923, 0.68], [3.846, 5.77, 0.68], [1.923, 5.77, 2.04], [1.923, 9.616, 2.04], [1.923, 1.923, 2.04], [5.77, 5.77, 2.04], [5.77, 9.616, 2.04], [5.77, 1.923, 2.04], [1.923, 7.693, 3.4], [1.923, 11.539, 3.4], [1.923, 3.846, 3.4], [5.77, 7.693, 3.4], [5.77, 11.539, 3.4], [5.77, 3.846, 3.4], [3.846, 3.846, 4.76], [3.846, 7.693, 4.76], [3.846, 0.0, 4.76], [0.0, 3.846, 4.76], [0.0, 7.693, 4.76], [0.0, 0.0, 4.76], [3.908, 5.808, 6.151], [3.787, 9.6, 6.109], [3.831, 1.922, 6.072], [7.728, 5.778, 6.173], [7.677, 9.595, 6.141], [7.641, 1.931, 6.078], [1.894, 1.946, 7.372], [5.72, 1.904, 7.447], [5.707, 9.467, 7.437], [1.997, 5.931, 7.526], [5.81, 5.782, 7.591], [1.878, 9.488, 7.56], [2.204, 3.89, 8.653], [5.794, 11.44, 8.662], [1.795, 0.036, 8.752], [5.77, 3.773, 8.911], [5.755, 7.691, 9.074], [1.71, 7.659, 9.208], [3.761, 9.84, 9.64], [7.557, 1.389, 9.898], [0.285, 4.024, 9.88], [3.715, 3.396, 10.403], [3.805, 7.2, 10.399], [3.011, 1.034, 10.57], [5.38, 0.053, 10.948], [6.025, 6.229, 11.171], [5.944, 8.87, 11.566], [0.832, 10.629, 11.403], [6.149, 3.609, 11.681], [0.986, 5.279, 12.077], [1.876, 8.071, 12.107], [1.488, 2.332, 12.332], [3.808, 5.375, 12.48], [3.533, 11.006, 12.745], [6.537, 0.749, 13.219], [4.236, 8.233, 13.844], [4.194, 2.46, 13.613], [6.678, 6.635, 13.724], [7.394, 9.509, 14.113], [7.385, 3.482, 14.426], [1.806, 6.494, 14.854], [1.581, 0.686, 14.753], [4.795, 5.369, 15.51], [4.783, 11.156, 15.5], [2.46, 3.634, 15.572], [2.324, 9.423, 15.602], [5.502, 8.225, 16.523], [5.347, 2.401, 16.46], [7.517, 5.361, 16.751], [7.41, 11.073, 16.742], [0.46, 8.285, 17.732], [0.366, 2.505, 17.622], [2.818, 6.542, 17.665], [2.723, 0.776, 17.539], [3.48, 3.593, 18.384], [3.465, 9.409, 18.343], [5.593, 6.494, 18.918], [5.508, 0.743, 18.89], [0.921, 5.458, 19.657], [0.866, 11.2, 19.553], [6.278, 3.671, 19.637], [6.212, 9.449, 19.635], [1.457, 8.304, 20.607], [1.561, 2.455, 20.458], [3.626, 5.342, 20.821], [3.537, 11.127, 20.742], [4.179, 8.302, 21.715], [4.225, 2.527, 21.672], [6.529, 6.615, 21.749], [6.66, 0.887, 21.642], [7.426, 3.74, 22.357], [7.197, 9.448, 22.496]]}}, {"contact_face": "(100)", "contact_strains_percent": [-3.6, -3.6], "area_angstrom2": 59.2, "formula": "Hf21Si65Sn15", "electron_barrier_eV": 0.35, "hole_barrier_eV": 0.77, "interface_energy_J_per_m2": 0.38, "rough_electron_barriers_at_the_semiconductors_upper_and_lower_faces_from_the_field_in_its_middle_eV": [0.19, 0.51], "depth_of_the_deepest_atom_whose_bonding_differs_from_the_bulks_angstrom": 4.1, "k_mesh": [4, 4, 1], "largest_force_eV_per_angstrom": 0.081, "relaxation_settled": true, "thickest_mixed_layer_angstrom": 2.3, "contact_atoms": 36, "contact_atoms_over_3.6_angstrom_from_the_semiconductors": 14, "structure_from_the_learned_potential": {"lattice_angstrom": [[7.693, 0.0, 0.0], [0.0, 7.693, 0.0], [0.473, -0.109, 34.389]], "species": ["Sn", "Sn", "Hf", "Hf", "Sn", "Sn", "Hf", "Hf", "Si", "Si", "Hf", "Hf", "Si", "Si", "Hf", "Hf", "Si", "Si", "Si", "Si", "Si", "Si", "Si", "Si", "Si", "Si", "Si", "Si", "Si", "Si", "Si", "Si", "Si", "Si", "Si", "Si", "Si", "Si", "Si", "Si", "Si", "Si", "Si", "Si", "Si", "Si", "Si", "Si", "Si", "Si", "Si", "Si", "Si", "Si", "Si", "Si", "Si", "Si", "Si", "Si", "Si", "Si", "Si", "Si", "Si", "Si", "Si", "Si", "Si", "Si", "Si", "Si", "Hf", "Si", "Si", "Si", "Si", "Hf", "Sn", "Hf", "Si", "Hf", "Hf", "Sn", "Sn", "Hf", "Hf", "Sn", "Sn", "Sn", "Sn", "Hf", "Hf", "Hf", "Hf", "Sn", "Sn", "Sn", "Sn", "Hf", "Hf"], "cartesian_positions_angstrom": [[4.241, 6.726, -15.328], [0.4, 2.884, -15.324], [3.116, 1.82, -15.36], [6.96, 5.669, -15.369], [1.171, 7.518, -14.314], [5.021, 3.672, -14.305], [2.198, 4.802, -14.066], [6.046, 0.952, -14.08], [7.567, 4.643, -12.715], [3.724, 0.798, -12.716], [5.054, 6.0, -12.544], [1.21, 2.152, -12.545], [3.307, 4.003, -11.727], [7.152, 0.157, -11.734], [2.05, 6.656, -11.532], [5.898, 2.803, -11.531], [3.552, 1.901, -10.54], [7.397, 5.75, -10.541], [3.915, 5.618, -10.044], [0.072, 1.766, -10.047], [1.853, 5.805, -8.913], [5.702, 1.958, -8.913], [1.988, 1.876, -8.784], [5.834, 5.725, -8.784], [1.908, 3.876, -7.537], [5.752, 0.03, -7.536], [1.94, 7.654, -7.439], [5.784, 3.809, -7.441], [3.829, 3.86, -6.135], [3.865, -0.011, -6.112], [0.019, 3.836, -6.115], [-0.017, 0.013, -6.136], [3.846, 5.77, -4.76], [3.846, 1.923, -4.76], [0.0, 5.77, -4.76], [0.0, 1.923, -4.76], [5.77, 1.923, -3.4], [5.77, 5.77, -3.4], [1.923, 1.923, -3.4], [1.923, 5.77, -3.4], [5.77, 3.846, -2.04], [5.77, 7.693, -2.04], [1.923, 3.846, -2.04], [1.923, 7.693, -2.04], [0.0, 0.0, -0.68], [0.0, 3.846, -0.68], [3.846, 0.0, -0.68], [3.846, 3.846, -0.68], [0.0, 1.923, 0.68], [0.0, 5.77, 0.68], [3.846, 1.923, 0.68], [3.846, 5.77, 0.68], [1.923, 5.77, 2.04], [1.923, 1.923, 2.04], [5.77, 5.77, 2.04], [5.77, 1.923, 2.04], [1.923, 7.693, 3.4], [1.923, 3.846, 3.4], [5.77, 7.693, 3.4], [5.77, 3.846, 3.4], [3.846, 3.846, 4.76], [3.846, 0.0, 4.76], [0.0, 3.846, 4.76], [0.0, 0.0, 4.76], [3.871, 5.777, 6.106], [3.796, 1.911, 6.136], [7.71, 5.742, 6.133], [7.716, 1.951, 6.112], [5.757, 1.882, 7.444], [5.771, 5.687, 7.503], [1.972, 5.871, 7.493], [1.888, 1.958, 7.575], [0.063, 3.877, 8.322], [6.539, 7.667, 8.6], [4.983, 3.414, 9.089], [1.258, 7.688, 8.78], [2.729, 4.643, 9.396], [5.497, 5.794, 10.242], [4.51, 1.011, 10.45], [1.726, 2.223, 10.351], [0.478, 5.012, 10.658], [6.446, 3.1, 11.465], [2.479, 6.83, 11.375], [7.408, 0.368, 11.547], [3.659, 4.176, 11.862], [7.54, 5.638, 13.148], [3.675, 1.751, 13.273], [4.802, 6.701, 13.253], [0.962, 2.85, 13.345], [5.619, 3.614, 14.338], [1.716, 7.456, 14.295], [6.61, 0.865, 14.548], [2.778, 4.738, 14.622], [5.358, 5.92, 16.103], [1.536, 2.056, 16.126], [4.246, 1.014, 16.195], [0.375, 4.854, 16.167], [7.322, 0.222, 17.341], [3.487, 4.076, 17.386], [2.413, 6.776, 17.295], [6.263, 2.934, 17.315]]}, "structure_relaxed_in_r2scan": {"lattice_angstrom": [[7.693, 0.0, 0.0], [0.0, 7.693, 0.0], [0.425, -0.139, 34.433]], "species": ["Sn", "Sn", "Hf", "Hf", "Sn", "Sn", "Hf", "Hf", "Si", "Si", "Hf", "Hf", "Si", "Si", "Hf", "Hf", "Si", "Si", "Si", "Si", "Si", "Si", "Si", "Si", "Si", "Si", "Si", "Si", "Si", "Si", "Si", "Si", "Si", "Si", "Si", "Si", "Si", "Si", "Si", "Si", "Si", "Si", "Si", "Si", "Si", "Si", "Si", "Si", "Si", "Si", "Si", "Si", "Si", "Si", "Si", "Si", "Si", "Si", "Si", "Si", "Si", "Si", "Si", "Si", "Si", "Si", "Si", "Si", "Si", "Si", "Si", "Si", "Hf", "Si", "Si", "Si", "Si", "Hf", "Sn", "Hf", "Si", "Hf", "Hf", "Sn", "Sn", "Hf", "Hf", "Sn", "Sn", "Sn", "Sn", "Hf", "Hf", "Hf", "Hf", "Sn", "Sn", "Sn", "Sn", "Hf", "Hf"], "cartesian_positions_angstrom": [[4.201, 6.69, -15.344], [0.362, 2.851, -15.342], [3.072, 1.802, -15.354], [6.918, 5.65, -15.38], [1.132, 7.471, -14.324], [4.996, 3.623, -14.309], [2.196, 4.763, -14.087], [6.037, 0.914, -14.092], [7.572, 4.626, -12.704], [3.733, 0.786, -12.694], [5.06, 5.986, -12.569], [1.216, 2.142, -12.57], [3.315, 4.045, -11.735], [7.163, 0.201, -11.739], [2.025, 6.616, -11.572], [5.867, 2.772, -11.562], [3.517, 1.954, -10.589], [7.366, 5.799, -10.593], [3.912, 5.694, -10.038], [0.066, 1.849, -10.037], [1.852, 5.805, -8.914], [5.7, 1.956, -8.911], [1.996, 1.867, -8.787], [5.844, 5.716, -8.79], [1.911, 3.872, -7.54], [5.759, 0.026, -7.537], [1.94, 7.649, -7.441], [5.788, 3.804, -7.443], [3.827, 3.862, -6.135], [3.868, -0.013, -6.115], [0.021, 3.834, -6.115], [-0.019, 0.015, -6.133], [3.846, 5.77, -4.76], [3.846, 1.923, -4.76], [0.0, 5.77, -4.76], [0.0, 1.923, -4.76], [5.77, 1.923, -3.4], [5.77, 5.77, -3.4], [1.923, 1.923, -3.4], [1.923, 5.77, -3.4], [5.77, 3.846, -2.04], [5.77, 7.693, -2.04], [1.923, 3.846, -2.04], [1.923, 7.693, -2.04], [0.0, 0.0, -0.68], [0.0, 3.846, -0.68], [3.846, 0.0, -0.68], [3.846, 3.846, -0.68], [0.0, 1.923, 0.68], [0.0, 5.77, 0.68], [3.846, 1.923, 0.68], [3.846, 5.77, 0.68], [1.923, 5.77, 2.04], [1.923, 1.923, 2.04], [5.77, 5.77, 2.04], [5.77, 1.923, 2.04], [1.923, 7.693, 3.4], [1.923, 3.846, 3.4], [5.77, 7.693, 3.4], [5.77, 3.846, 3.4], [3.846, 3.846, 4.76], [3.846, 0.0, 4.76], [0.0, 3.846, 4.76], [0.0, 0.0, 4.76], [3.889, 5.776, 6.111], [3.798, 1.911, 6.146], [7.719, 5.771, 6.122], [7.72, 1.939, 6.111], [5.757, 1.898, 7.466], [5.806, 5.728, 7.509], [1.988, 5.861, 7.495], [1.881, 1.973, 7.581], [0.01, 3.871, 8.361], [6.585, 7.704, 8.625], [4.964, 3.364, 9.175], [1.316, 7.698, 8.784], [2.734, 4.687, 9.46], [5.494, 5.802, 10.23], [4.498, 1.006, 10.485], [1.764, 2.229, 10.377], [0.493, 5.028, 10.646], [6.468, 3.102, 11.482], [2.495, 6.828, 11.373], [7.452, 0.409, 11.661], [3.677, 4.166, 11.932], [7.546, 5.629, 13.143], [3.698, 1.729, 13.34], [4.825, 6.704, 13.259], [0.99, 2.855, 13.365], [5.651, 3.636, 14.324], [1.699, 7.47, 14.283], [6.6, 0.886, 14.622], [2.779, 4.767, 14.671], [5.321, 5.9, 16.139], [1.491, 2.041, 16.172], [4.193, 0.957, 16.241], [0.324, 4.802, 16.181], [7.257, 0.21, 17.419], [3.435, 4.057, 17.437], [2.333, 6.744, 17.284], [6.182, 2.903, 17.31]]}}, {"contact_face": "(110)", "contact_strains_percent": [2.2, -3.6], "area_angstrom2": 88.8, "formula": "Hf32Si92Sn26", "electron_barrier_eV": 0.4, "hole_barrier_eV": 0.72, "interface_energy_J_per_m2": 0.62, "rough_electron_barriers_at_the_semiconductors_upper_and_lower_faces_from_the_field_in_its_middle_eV": [0.31, 0.48], "depth_of_the_deepest_atom_whose_bonding_differs_from_the_bulks_angstrom": 5.4, "k_mesh": [6, 2, 1], "largest_force_eV_per_angstrom": 0.089, "relaxation_settled": true, "thickest_mixed_layer_angstrom": 2.1, "contact_atoms": 58, "contact_atoms_over_3.6_angstrom_from_the_semiconductors": 31, "structure_from_the_learned_potential": {"lattice_angstrom": [[3.846, 3.846, 0.0], [-11.539, 11.539, 0.0], [6.011, -5.387, 34.524]], "species": ["Sn", "Hf", "Sn", "Hf", "Sn", "Sn", "Sn", "Sn", "Sn", "Sn", "Hf", "Hf", "Hf", "Si", "Si", "Hf", "Hf", "Hf", "Si", "Si", "Si", "Si", "Si", "Si", "Si", "Hf", "Si", "Si", "Si", "Si", "Si", "Si", "Si", "Si", "Si", "Si", "Si", "Si", "Si", "Si", "Si", "Si", "Si", "Si", "Si", "Si", "Si", "Si", "Si", "Si", "Si", "Si", "Si", "Si", "Si", "Si", "Si", "Si", "Si", "Si", "Si", "Si", "Si", "Si", "Si", "Si", "Si", "Si", "Si", "Si", "Si", "Si", "Si", "Si", "Si", "Si", "Si", "Si", "Si", "Si", "Si", "Si", "Si", "Si", "Si", "Si", "Si", "Si", "Si", "Si", "Si", "Si", "Si", "Si", "Si", "Si", "Si", "Si", "Si", "Si", "Si", "Si", "Si", "Si", "Si", "Si", "Si", "Hf", "Si", "Si", "Hf", "Hf", "Sn", "Sn", "Hf", "Hf", "Hf", "Hf", "Hf", "Sn", "Hf", "Sn", "Sn", "Sn", "Sn", "Sn", "Sn", "Sn", "Hf", "Hf", "Hf", "Hf", "Hf", "Hf", "Hf", "Hf", "Sn", "Sn", "Sn", "Sn", "Sn", "Sn", "Sn", "Sn", "Hf", "Hf", "Hf", "Hf", "Hf", "Hf"], "cartesian_positions_angstrom": [[-4.179, 9.202, -13.688], [0.736, 6.536, -13.366], [1.416, 3.674, -13.307], [-4.979, 12.146, -13.229], [-7.833, 11.16, -12.762], [-1.527, 5.08, -12.286], [-1.49, 8.118, -11.82], [-6.844, 14.392, -12.294], [-0.851, 2.222, -11.56], [-3.221, 10.939, -11.223], [-3.969, 6.644, -11.084], [-5.884, 9.582, -11.401], [-9.523, 13.134, -11.246], [-6.862, 11.903, -10.307], [3.695, 3.774, -10.07], [-8.766, 9.957, -9.915], [0.871, 7.577, -10.013], [0.827, 4.419, -10.196], [-3.961, 8.94, -9.677], [-1.553, 5.948, -9.218], [-1.771, 9.63, -8.877], [-1.382, 2.026, -8.56], [-6.102, 9.583, -8.683], [0.99, 1.938, -8.815], [-9.659, 11.381, -7.641], [-7.836, 13.312, -8.28], [-1.894, 4.086, -7.491], [-1.806, 7.665, -7.545], [-5.715, 11.625, -7.593], [1.828, 3.861, -7.48], [-5.772, 7.63, -7.409], [-7.718, 7.69, -6.102], [-7.697, 11.546, -6.137], [-3.808, 3.858, -6.112], [-3.78, 7.682, -6.154], [-11.536, 11.507, -6.153], [-0.024, 3.873, -6.086], [-7.693, 9.616, -4.76], [-7.693, 13.462, -4.76], [-3.846, 5.77, -4.76], [-3.846, 9.616, -4.76], [0.0, 1.923, -4.76], [0.0, 5.77, -4.76], [-5.77, 5.77, -3.4], [-5.77, 9.616, -3.4], [-1.923, 1.923, -3.4], [-1.923, 5.77, -3.4], [-9.616, 9.616, -3.4], [-9.616, 13.462, -3.4], [-5.77, 7.693, -2.04], [-5.77, 11.539, -2.04], [-1.923, 3.846, -2.04], [-1.923, 7.693, -2.04], [-9.616, 11.539, -2.04], [1.923, 3.846, -2.04], [-3.846, 3.846, -0.68], [-3.846, 7.693, -0.68], [-11.539, 11.539, -0.68], [0.0, 3.846, -0.68], [-7.693, 7.693, -0.68], [-7.693, 11.539, -0.68], [-3.846, 5.77, 0.68], [-3.846, 9.616, 0.68], [0.0, 1.923, 0.68], [0.0, 5.77, 0.68], [-7.693, 9.616, 0.68], [-7.693, 13.462, 0.68], [-1.923, 1.923, 2.04], [-1.923, 5.77, 2.04], [-9.616, 9.616, 2.04], [-9.616, 13.462, 2.04], [-5.77, 5.77, 2.04], [-5.77, 9.616, 2.04], [-1.923, 3.846, 3.4], [-1.923, 7.693, 3.4], [-9.616, 11.539, 3.4], [1.923, 3.846, 3.4], [-5.77, 7.693, 3.4], [-5.77, 11.539, 3.4], [-11.539, 11.539, 4.76], [0.0, 3.846, 4.76], [-7.693, 7.693, 4.76], [-7.693, 11.539, 4.76], [-3.846, 3.846, 4.76], [-3.846, 7.693, 4.76], [-0.098, 1.929, 6.079], [-0.092, 5.776, 6.194], [-7.605, 9.604, 6.086], [-7.622, 13.455, 6.046], [-3.887, 5.781, 6.152], [-3.81, 9.612, 6.194], [-9.626, 13.403, 7.209], [-5.674, 13.457, 7.377], [-1.986, 1.953, 7.524], [-5.756, 9.579, 7.553], [-2.044, 5.835, 7.615], [-5.739, 5.807, 7.629], [2.108, 3.661, 8.592], [-9.448, 11.576, 8.586], [-5.638, 11.585, 8.775], [-2.046, 3.882, 8.974], [-2.078, 7.78, 9.078], [-5.729, 7.737, 9.096], [-7.623, 12.265, 9.838], [-7.468, 15.168, 9.917], [-0.072, 6.956, 10.348], [-3.941, 8.843, 10.429], [2.143, 5.468, 10.491], [-3.944, 11.473, 10.441], [1.008, 2.85, 10.562], [-6.321, 10.292, 11.272], [-0.843, 4.554, 11.378], [-3.568, 5.485, 11.544], [-9.184, 10.937, 11.692], [-2.063, 7.801, 11.997], [-8.069, 13.629, 12.082], [-5.581, 7.37, 12.07], [0.355, 1.347, 12.593], [-8.416, 8.538, 13.026], [1.505, 3.983, 13.262], [-2.822, 2.969, 13.143], [-4.023, 9.596, 13.342], [-7.144, 11.332, 13.948], [-1.477, 5.606, 14.042], [-4.77, 5.057, 14.477], [-10.462, 10.593, 14.531], [-0.658, 2.426, 15.263], [-6.36, 8.102, 15.114], [-9.344, 13.288, 15.223], [-3.502, 7.546, 15.354], [-5.013, 10.721, 16.029], [0.763, 4.952, 16.155], [-8.239, 10.056, 16.341], [-2.498, 4.371, 16.422], [-11.482, 11.573, 17.094], [-5.661, 5.885, 17.162], [-7.049, 12.537, 17.216], [-1.199, 6.846, 17.25], [-4.405, 8.587, 17.926], [1.399, 2.608, 17.975], [-7.678, 7.95, 18.463], [-1.782, 2.18, 18.568], [-9.421, 10.86, 19.082], [-3.518, 5.265, 19.153], [-6.47, 10.468, 19.318], [-0.646, 4.736, 19.336], [-2.232, 7.96, 19.928], [-7.916, 13.231, 20.128], [-5.408, 7.346, 20.289], [0.476, 1.32, 20.541]]}, "structure_relaxed_in_r2scan": {"lattice_angstrom": [[3.846, 3.846, 0.0], [-11.539, 11.539, 0.0], [6.031, -5.334, 34.58]], "species": ["Sn", "Hf", "Sn", "Hf", "Sn", "Sn", "Sn", "Sn", "Sn", "Sn", "Hf", "Hf", "Hf", "Si", "Si", "Hf", "Hf", "Hf", "Si", "Si", "Si", "Si", "Si", "Si", "Si", "Hf", "Si", "Si", "Si", "Si", "Si", "Si", "Si", "Si", "Si", "Si", "Si", "Si", "Si", "Si", "Si", "Si", "Si", "Si", "Si", "Si", "Si", "Si", "Si", "Si", "Si", "Si", "Si", "Si", "Si", "Si", "Si", "Si", "Si", "Si", "Si", "Si", "Si", "Si", "Si", "Si", "Si", "Si", "Si", "Si", "Si", "Si", "Si", "Si", "Si", "Si", "Si", "Si", "Si", "Si", "Si", "Si", "Si", "Si", "Si", "Si", "Si", "Si", "Si", "Si", "Si", "Si", "Si", "Si", "Si", "Si", "Si", "Si", "Si", "Si", "Si", "Si", "Si", "Si", "Si", "Si", "Si", "Hf", "Si", "Si", "Hf", "Hf", "Sn", "Sn", "Hf", "Hf", "Hf", "Hf", "Hf", "Sn", "Hf", "Sn", "Sn", "Sn", "Sn", "Sn", "Sn", "Sn", "Hf", "Hf", "Hf", "Hf", "Hf", "Hf", "Hf", "Hf", "Sn", "Sn", "Sn", "Sn", "Sn", "Sn", "Sn", "Sn", "Hf", "Hf", "Hf", "Hf", "Hf", "Hf"], "cartesian_positions_angstrom": [[-4.242, 9.122, -13.687], [0.744, 6.484, -13.359], [1.425, 3.645, -13.321], [-5.03, 12.093, -13.276], [-7.878, 11.087, -12.837], [-1.553, 5.064, -12.328], [-1.469, 8.124, -11.852], [-6.902, 14.356, -12.321], [-0.85, 2.194, -11.565], [-3.233, 11.009, -11.205], [-3.959, 6.664, -11.087], [-5.858, 9.642, -11.398], [-9.547, 13.051, -11.281], [-6.984, 11.918, -10.443], [3.678, 3.79, -10.079], [-8.816, 9.845, -9.864], [0.92, 7.589, -10.02], [0.799, 4.442, -10.208], [-3.94, 8.966, -9.703], [-1.545, 5.934, -9.187], [-1.729, 9.653, -8.88], [-1.388, 2.072, -8.563], [-6.091, 9.597, -8.682], [0.979, 1.911, -8.868], [-9.634, 11.341, -7.645], [-7.871, 13.292, -8.334], [-1.91, 4.129, -7.465], [-1.821, 7.683, -7.544], [-5.714, 11.632, -7.566], [1.86, 3.855, -7.493], [-5.788, 7.637, -7.406], [-7.723, 7.687, -6.088], [-7.682, 11.545, -6.128], [-3.822, 3.86, -6.102], [-3.795, 7.685, -6.156], [-11.52, 11.523, -6.154], [-0.014, 3.866, -6.096], [-7.693, 9.616, -4.76], [-7.693, 13.462, -4.76], [-3.846, 5.77, -4.76], [-3.846, 9.616, -4.76], [0.0, 1.923, -4.76], [0.0, 5.77, -4.76], [-5.77, 5.77, -3.4], [-5.77, 9.616, -3.4], [-1.923, 1.923, -3.4], [-1.923, 5.77, -3.4], [-9.616, 9.616, -3.4], [-9.616, 13.462, -3.4], [-5.77, 7.693, -2.04], [-5.77, 11.539, -2.04], [-1.923, 3.846, -2.04], [-1.923, 7.693, -2.04], [-9.616, 11.539, -2.04], [1.923, 3.846, -2.04], [-3.846, 3.846, -0.68], [-3.846, 7.693, -0.68], [-11.539, 11.539, -0.68], [0.0, 3.846, -0.68], [-7.693, 7.693, -0.68], [-7.693, 11.539, -0.68], [-3.846, 5.77, 0.68], [-3.846, 9.616, 0.68], [0.0, 1.923, 0.68], [0.0, 5.77, 0.68], [-7.693, 9.616, 0.68], [-7.693, 13.462, 0.68], [-1.923, 1.923, 2.04], [-1.923, 5.77, 2.04], [-9.616, 9.616, 2.04], [-9.616, 13.462, 2.04], [-5.77, 5.77, 2.04], [-5.77, 9.616, 2.04], [-1.923, 3.846, 3.4], [-1.923, 7.693, 3.4], [-9.616, 11.539, 3.4], [1.923, 3.846, 3.4], [-5.77, 7.693, 3.4], [-5.77, 11.539, 3.4], [-11.539, 11.539, 4.76], [0.0, 3.846, 4.76], [-7.693, 7.693, 4.76], [-7.693, 11.539, 4.76], [-3.846, 3.846, 4.76], [-3.846, 7.693, 4.76], [-0.109, 1.928, 6.084], [-0.088, 5.776, 6.193], [-7.596, 9.606, 6.085], [-7.62, 13.455, 6.047], [-3.879, 5.78, 6.143], [-3.815, 9.612, 6.184], [-9.626, 13.39, 7.206], [-5.668, 13.461, 7.378], [-1.986, 1.955, 7.536], [-5.755, 9.568, 7.568], [-2.043, 5.834, 7.605], [-5.743, 5.811, 7.598], [2.136, 3.646, 8.597], [-9.43, 11.579, 8.606], [-5.592, 11.59, 8.77], [-2.09, 3.895, 8.983], [-2.089, 7.803, 9.049], [-5.689, 7.701, 9.092], [-7.59, 12.325, 9.831], [-7.452, 15.189, 9.951], [-0.095, 6.943, 10.365], [-3.931, 8.835, 10.407], [2.113, 5.46, 10.491], [-3.932, 11.44, 10.473], [0.991, 2.834, 10.543], [-6.3, 10.336, 11.218], [-0.861, 4.533, 11.358], [-3.585, 5.509, 11.415], [-9.172, 10.938, 11.7], [-2.068, 7.803, 12.031], [-8.078, 13.643, 12.103], [-5.593, 7.346, 12.055], [0.337, 1.335, 12.607], [-8.429, 8.527, 12.996], [1.481, 3.998, 13.229], [-2.847, 2.973, 13.125], [-4.067, 9.589, 13.337], [-7.134, 11.331, 13.96], [-1.492, 5.563, 14.04], [-4.766, 5.06, 14.463], [-10.45, 10.62, 14.511], [-0.663, 2.396, 15.288], [-6.376, 8.119, 15.1], [-9.344, 13.347, 15.206], [-3.516, 7.552, 15.332], [-5.026, 10.722, 16.064], [0.752, 4.939, 16.159], [-8.288, 10.041, 16.33], [-2.509, 4.341, 16.457], [-11.436, 11.566, 17.149], [-5.654, 5.907, 17.169], [-7.106, 12.522, 17.237], [-1.223, 6.852, 17.248], [-4.392, 8.603, 17.945], [1.389, 2.624, 18.002], [-7.671, 7.996, 18.455], [-1.783, 2.125, 18.612], [-9.38, 10.842, 19.11], [-3.526, 5.281, 19.15], [-6.417, 10.494, 19.344], [-0.666, 4.734, 19.33], [-2.227, 7.969, 19.941], [-7.905, 13.248, 20.144], [-5.409, 7.383, 20.306], [0.462, 1.274, 20.57]]}}], "notes_on_the_results": {"notes": ["in all of its cells the two crystals have mixed, so the interface isn't abrupt: the barrier there is that of the mixed layer found, and not of the contact's own crystal and face, and the interface energy includes the heat of that reaction, as far as this thin cell and short search let it go", "the search could add or remove atoms at the chemical potentials given, as if from a reservoir, and the interface energy includes what that gained; had the two crystals been their only source, with pure elements left over, the same cells would give 0.75 J/m², or less if those elements reacted in turn"]}, "run_times": ["structure search with the learned potential PET-MAD, 3 runs (101 to 168 atoms): 583 to 810 s each on 16 vCPUs (AMD EPYC).", "r²SCAN relaxation in our DFT code, 3 runs (101 to 168 atoms): 120 to 393 s each on 16 vCPUs (AMD EPYC, Intel Xeon).", "r²SCAN single point in our DFT code (168 atoms): 812 s on 16 vCPUs (AMD EPYC).", "r²SCAN single point in our DFT code, 2 runs (101 to 150 atoms): 118 to 149 s each on 16 vCPUs (AMD EPYC)."]}